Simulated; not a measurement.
{"formula": "Ag2CuHgF6", "space_group": "P2_1/c", "property": "magnetic ground state among collinear orders", "method": {"name": "r²SCAN+U (U = 3 eV on Cu)", "program": "dft", "known_error": "It can choose the wrong order, or give one to a crystal that really has none, and on three antiferromagnets of divalent Cu in our tests, r²SCAN with a U made the strongest coupling 1.3 to 1.9 times the measured one. Its competing phases and elements may have used any of our builds. Put on one zero, their energies agreed within 0.13 meV per atom in nine of ten, but about one magnetic run in fifty ended in another state."}, "notes": ["The moments are spins alone, and a site's is that within a sphere whose radius is about 0.4 of its atom's shortest bond.", "A label such as F1 counts that element's sites, in the structure's order.", "The values with spin–orbit coupling rest on a further run, with no atom moved and the spins started along c. All the others leave it out.", "In our tests on five chlorides and bromides, the gap in r²SCAN with a U was up to 1.5 eV too narrow. We have tested no fluoride, whose gap may be several eV too narrow.", "Where Cu is beyond divalent, the gap and the moments can be false: r²SCAN with a U gave both to LaCuO₃, whose films are paramagnetic metals (Wang et al., arXiv:2504.07369, 2025)."], "caution": "Some of these results are doubtful; see the notes after them.", "structure": {"cell": {"a": 5.749, "b": 5.924, "c": 10.041, "beta": 124.88}, "sites": [["Ag", "4e", 0.2671, 0.061, 0.7479], ["Cu", "2a", 0, 0, 0], ["Hg", "2d", 0.5, 0, 0.5], ["F", "4e", 0.1003, 0.0556, 0.2162], ["F", "4e", 0.2313, 0.7328, 0.0717], ["F", "4e", 0.3787, 0.2032, 0.0612]], "relaxed_in": "r²SCAN+U (U = 3 eV on Cu)", "starting_structure": "a calculated one from the Alexandria database"}, "values": {"magnetic_order": "ferromagnetic", "kind_of_order_is_decided_in_this_method": false, "net_moment_μB_per_formula_unit": 1.0, "magnetisation_T": 0.083, "site_moments_μB": {"Cu": 0.79, "F1": 0.04, "F2": 0.05}, "with_spin_orbit": {"sizes_of_spin_moments_μB": {"Cu": 0.79}, "net_spin_moment_μB_per_formula_unit": 1.0}, "without_it_on_the_same_k_points": {"sizes_of_spin_moments_μB": {"Cu": 0.79}, "net_spin_moment_μB_per_formula_unit": 1.0}, "list_of_orders": [{"order": "parallel spins", "energy_meV_per_magnetic_atom": 0}, {"order": "spins opposed in none of the Cu–Cu pairs at 5.75 Å, half at 5.83 Å and none at 5.92 Å", "energy_meV_per_magnetic_atom": 0.0}, {"order": "spins opposed in all of the Cu–Cu pairs at 5.75 Å, half at 5.83 Å and none at 5.92 Å", "energy_meV_per_magnetic_atom": 0.0}, {"order": "spins opposed in none of the Cu–Cu pairs at 5.75 Å, half at 5.83 Å and all at 5.92 Å", "energy_meV_per_magnetic_atom": 0.2}]}, "ground_state": {"method": "r²SCAN+U", "program": "dft", "energy_above_hull_meV_per_atom": 27}, "notes_on_the_results": {"notes": ["By their coarse meshes of k-points, the list's energies can be several meV off.", "The lowest orders that were compared lie within 1 meV per magnetic atom of each other, so in this method the crystal would order only below about 10 K, if at all, unless other pairs of spins couple more strongly.", "The magnetic order is undecided, since the lowest states are too close to rank with confidence. One of them has opposed spins and no net moment, and the values are for another.", "This is the lowest state found from nine collinear starts. The list's distances and energies, per Cu, are from rougher runs with fewer k-points, on the structure relaxed from parallel spins. With the full k-points, and relaxed only where that promised a gain, the best other state lies within 0.1 meV per Cu of it. The list leaves out further states, from +0.2 up.", "The electrons with a U may settle in several states, and this is the lowest that a search found in this cell."]}}